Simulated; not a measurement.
{"title": "Later ligand exchange, on amorphous SiO₂ with 4.1 OH per nm²: first B(OiPr)₃ binds at O–H and loses OiPr as iPrOH; and in this step the grafted group loses OiPr as iPrOH to another O–H", "sort": "later ligand exchange", "process": "Steps of this sort occur in a precursor's half-cycle of atomic layer deposition. These molecules and this surface are one of many combinations that were calculated for comparison, and need not be a working process.", "equation": "O–H* + O–B(OiPr)₂* → (O)₂B(OiPr)* + iPrOH", "notation": "A star marks what is bound to the surface. The atoms before a grafted atom count the surface's hydrogens that its ligands have taken, and it may be bonded to more. OiPr is isopropoxo.", "surface": "amorphous SiO₂ with 4.1 OH per nm², carrying the product of O–H* + B(OiPr)₃ → O–B(OiPr)₂* + iPrOH. Its B atom is bonded to one O of the face's own", "molecules": ["B(OiPr)₃, triisopropoxyborane", "iPrOH, isopropanol"], "series": [{"series": "on amorphous SiO₂ with 4.1 OH per nm²: first M(OiPr)₃ binds at O–H and loses OiPr as iPrOH; and in this step the grafted group loses OiPr as iPrOH to another O–H", "what_changes": "the central atom M", "here": "B"}, {"series": "on amorphous SiO₂ with 4.1 OH per nm²: first BL₃ binds at O–H and loses L as HL; and in this step the grafted group loses L as HL to another O–H", "what_changes": "the ligand L", "here": "OiPr"}], "method": {"slab": "The slab was cut from a glass that the learned potential PET-MAD-S 1.6 quenched from the melt, and that r²SCAN+rVV10 relaxed to zero stress. Its lower part is held, and the cut bonds there are capped with H or OH. That potential chose which silanols to condense, and annealed the top, and r²SCAN+rVV10 then chose among several forms. This is one patch of 1.5 nm² of one glass, whose sites differ from each other and from other patches'. It has strained small rings, and hollows about 5 Å deep. The first exchange was kept to silanols with another Si's within 3.2 Å, so that a second is in reach. For this record DFT relaxed all but the 34 held atoms of the slab's 123 (BSi₂₉C₆H₂₅O₆₂), in a periodic cell of 12.05 by 12.04 Å at 91° (1.45 nm²) that is 27.5 Å high. Any DFT that went into making the slab beforehand, as for its lattice constants, was done in our DFT code, another plane-wave PAW code.", "dft": "Plane-wave PAW DFT in VASP 6.6.1, with a cutoff of 500 eV, the Γ point alone, Gaussian smearing of 0.01 eV and a dipole correction. Each gas is one molecule in a box, at the same cutoff. The PAW datasets are VASP's B_GW, C_GW_new, H_GW, O_GW_new and Si, whose projectors are applied in real space on slabs. Structures were converged on r²SCAN+rVV10's own forces, to 0.03 eV/Å unless a doubt says otherwise, by our optimiser, in which a learned potential only chooses the next point. Each energy is then a single point from a fresh start, with its total moment held at a whole number. Where a closed shell on a slab had orbitals that polarise easily, or a narrow gap, a start with opposed moments was tried too, and a triplet if that won, if the gap was narrow or, in r²SCAN+rVV10, if one atom had filled and empty levels close together. A molecule with a small gap was tried at other total moments. Other methods began from r²SCAN+rVV10's moments, and on a slab kept an open shell's total. The lowest state is given, and that search can miss a lower one. The values in HSE06-D3(BJ), rev-vdW-DF2 and RPBE are such single points on r²SCAN+rVV10's structures, and not those methods' own minima or saddles. RPBE has no dispersion term, so can put a state that dispersion binds, as it does a large adsorbed molecule, far too high. Short launches in RPBE start each run, seed its spins, and print the charges of r²SCAN+rVV10's orbitals, which they then hold still. Their energies and forces, of which VASP can warn, aren't used.", "search": "Paths were searched with the potential PET-MAD (PET-MAD-S 1.6, learned from r²SCAN without spin), with D3(BJ) added. From 10 choices of reacting atoms it relaxed 305 poses with the bonds half made, tried to climb from 38 of them to saddles, and drove the bonds from 20 other starts, and found 58 paths, repeats included. The choices were of these sorts: at an OH bonded to one Si, with that group's own hydrogen; at an OH bonded to one Si, with the proton of a neighbour, an OH bonded to one Si. A second learned potential made 184 further searches for saddles. The path that is given began as the second potential's proposal. 6 of the lowest paths were then tried in DFT. The record gives one that runs downhill from the gas if there is one, and otherwise the lowest, preferring those without side reactions. Each saddle has a negative curvature in DFT, and was followed down on both sides. A lower path, or another reaction altogether, may exist.", "clusters": "A value “on a cluster” is the slab's in HSE06-D3(BJ), plus the named method's less HSE06-D3(BJ)'s on C3H17BO5Si2, which is cut from each structure around the reacting atoms, with H on its 8 cut bonds. A gas is its own cluster. Those runs are PySCF's, all-electron and scalar-relativistic (X2C), with density fitting and no counterpoise correction. The functionals are in x2c-TZVPPall with added diffuse functions, and the VV10 and rVV10 terms are evaluated on densities that were converged without them. CCSD(T) is on restricted Hartree–Fock orbitals in x2c-TZVPPall, with a frozen core, and without the empty natural orbitals that MP2 and HSE06 hardly fill. MP2 adds those orbitals and the step to x2c-QZVPPall with diffuse functions, without extrapolating. Whatever the cluster leaves out, such as most of a molecule's binding by dispersion, stays the hybrid's. As a test of the cut, the change from r²SCAN+rVV10 to HSE06-D3(BJ) in the barrier differs by 0.00 eV between cluster and slab, or 0% of that value. In six other cases, ωB97M-V's values on a cluster lay a mean 0.07 eV (6%) from its values on the whole slab in our DFT code, mostly binding more, and 0.19 eV (25%) for one adsorption.", "zero_point_terms": "They are harmonic, from the vibrations of 20 atoms at and around the reacting bonds, with all the others held. Each is for r²SCAN+rVV10's own states, and needn't suit a method whose value is between others. DFT's are from central differences of 0.03 Å, which soften the turning of an X–H, so that a free H₂'s or HF's reads up to about 200i cm⁻¹. "}, "known_errors": ["This sort of step missed our check against measurements. Against 4 measured apparent activation energies, of silanes with silica's OH and of water with Al–CH₃, with zero-point terms added, r²SCAN+rVV10 was off by 0.27 eV on average (31% of their mean size), and too low in 2. On the same structures the error was 0.26 eV (30%) in HSE06-D3(BJ), 0.28 eV (33%) in rev-vdW-DF2, 0.48 eV (56%) in RPBE. Of 5 differences over 0.3 eV between those cases, r²SCAN+rVV10 had the right sign in 3, and was off by 0.45 eV (55%) on average. One reference was measured in supercritical CO₂, and one is our slope through two measured rates. No barrier of a metal precursor, or on a nitride, was checked. As a rough test of energies, one molecule's ligand exchanges in r²SCAN+rVV10 released this share of a whole cycle's measured heat, which includes the film's condensation: 72% for Al₂O₃. These checks, and any counts of repeated searches, are from calculations in our DFT code, another code. On our DFT code's structures for 81 cases, VASP's barriers and energies differed from that code's by a mean 0.016 eV in r²SCAN+rVV10 (1.4% of their mean size), by 0.009 eV or less in HSE06-D3(BJ) and RPBE (under 1%), and by 0.031 eV in rev-vdW-DF2 (3%). In the 38 quickest of 64 cases that were repeated whole, r²SCAN+rVV10's values differed by a median 0.013 eV (1%). But three of those searches ended with another path or site, and had values up to fourfold, or 1.5 eV, apart.", "In 97 random steps of this kind, searched with one potential, a second search with twice the tries found a path more than 0.1 eV lower, or one with no barrier, in 16, where barriers averaged 0.9 eV. Three slower ones hadn't ended, and neither search can find a mechanism that wasn't among its routes.", "In our DFT code, a finer k-mesh moved barriers and reaction energies by under 0.01 eV on average (under 1%), and by 0.17 eV at most.", "Energies are electronic ones, extrapolated to no smearing, with no zero-point, thermal or entropy terms and no spin–orbit coupling. They hold for this slab and coverage, and the slab's size wasn't varied for this case."], "reacting_bonds": {"site_and_mechanism": "at an OH bonded to one Si, with the proton of a neighbour, an OH bonded to one Si", "bonds_to_form": ["H99–O105", "B101–O96"], "bonds_to_break": ["O98–H99"], "pairs_that_the_search_drew_together": ["H97–O98"], "bonds_free_to_break_or_stay": ["B101–O105", "O96–H97"]}, "outcome": "One saddle was found on the path. The path's largest rise is from the surface before the step to the products apart.", "values": [{"quantity": "barrier", "definition": "The energy of the saddle less that of the surface before the step. The path itself starts 0.37 eV above the latter, and no barrier between those two was calculated.", "eV": {"r²SCAN+rVV10": 0.91, "CCSD(T) on a cluster": 1.07, "HSE06-D3(BJ)": 1.03, "rev-vdW-DF2": 0.87, "RPBE": 1.01, "ωB97M-V on a cluster": 1.09}, "agreement": "The slab's 3 methods with dispersion span 0.16 eV, or 18% of r²SCAN+rVV10's value.", "zero_point_term_to_add_eV": {"r²SCAN+rVV10": -0.16}}, {"quantity": "reverse barrier", "definition": "The energy of the saddle less that of the path's end.", "eV": {"r²SCAN+rVV10": 0.31, "CCSD(T) on a cluster": 0.47, "HSE06-D3(BJ)": 0.35, "rev-vdW-DF2": 0.26, "RPBE": 0.34, "ωB97M-V on a cluster": 0.46}, "agreement": "The slab's 3 methods with dispersion span 0.09 eV, or 29% of r²SCAN+rVV10's value.", "zero_point_term_to_add_eV": {"r²SCAN+rVV10": -0.17}}, {"quantity": "largest rise", "definition": "Each method's own largest rise from one state to a later one, between the reactants and the products, among the states that it calculated. In r²SCAN+rVV10 it's from the surface before the step to the products apart.", "eV": {"r²SCAN+rVV10": 1.09, "CCSD(T) on a cluster": 1.07, "HSE06-D3(BJ)": 1.07, "rev-vdW-DF2": 1.03, "RPBE": 1.01, "ωB97M-V on a cluster": 1.09}, "agreement": "The slab's 3 methods with dispersion span 0.06 eV, or 6% of r²SCAN+rVV10's value.", "zero_point_term_to_add_eV": {"r²SCAN+rVV10": -0.07}}, {"quantity": "reaction energy", "definition": "The energy of the products apart less that of the surface before the step. It's negative where the step releases energy. The surface after was relaxed from this path's end, and may not be in its lowest form.", "eV": {"r²SCAN+rVV10": 1.09, "CCSD(T) on a cluster": 1.03, "HSE06-D3(BJ)": 1.07, "rev-vdW-DF2": 1.03, "RPBE": 0.15, "ωB97M-V on a cluster": 1.07}, "agreement": "The slab's 3 methods with dispersion agree on the sign, and span 0.06 eV, or 6% of r²SCAN+rVV10's value. RPBE, without dispersion, has the same sign as r²SCAN+rVV10.", "zero_point_term_to_add_eV": {"r²SCAN+rVV10": -0.07}}, {"quantity": "reaction energy to the lowest product found", "definition": "The same equation's energy, to the lowest product of a separate search over sites and conformers, which a learned potential proposed and DFT relaxed. No path to that product was calculated. This case's series take this value. Its route or site, before it relaxed: at an OH bonded to one Si, with the proton of a neighbour, an OH bonded to one Si. In it O96 is bonded to B101 and Si72; H97 is bonded to O98; O98 is bonded to H97 and Si74; B101 is bonded to O116, O100 and O96. It's the lower of the two in r²SCAN+rVV10, but in RPBE the product of the plain reaction energy lies lower.", "eV": {"r²SCAN+rVV10": 1.03, "HSE06-D3(BJ)": 1.08, "rev-vdW-DF2": 1.01, "RPBE": 0.38}, "agreement": "The slab's 3 methods with dispersion agree on the sign, and span 0.07 eV, or 7% of r²SCAN+rVV10's value. RPBE, without dispersion, has the same sign as r²SCAN+rVV10."}, {"quantity": "reaction energy before anything leaves", "definition": "The energy of the path's end less that of the surface before the step.", "eV": {"r²SCAN+rVV10": 0.59, "CCSD(T) on a cluster": 0.6, "HSE06-D3(BJ)": 0.67, "rev-vdW-DF2": 0.61, "RPBE": 0.67, "ωB97M-V on a cluster": 0.63}, "agreement": "The slab's 3 methods with dispersion agree on the sign, and span 0.08 eV, or 14% of r²SCAN+rVV10's value. RPBE, without dispersion, has the same sign as r²SCAN+rVV10.", "zero_point_term_to_add_eV": {"r²SCAN+rVV10": 0.01}}, {"quantity": "desorption energy of what leaves", "definition": "The energy of the products apart less that of the path's end. It includes the surface's relaxation afterwards, and no barrier to it was searched for.", "eV": {"r²SCAN+rVV10": 0.49, "CCSD(T) on a cluster": 0.43, "HSE06-D3(BJ)": 0.39, "rev-vdW-DF2": 0.43, "RPBE": -0.53, "ωB97M-V on a cluster": 0.43}, "agreement": "The slab's 3 methods with dispersion agree on the sign, and span 0.10 eV, or 20% of r²SCAN+rVV10's value. RPBE, without dispersion, has the opposite sign to r²SCAN+rVV10.", "zero_point_term_to_add_eV": {"r²SCAN+rVV10": -0.08}}], "rate_constants": {"about": "log₁₀ of rates in s⁻¹ over one saddle at one site, by harmonic transition-state theory. Each takes its method's energies, and r²SCAN+rVV10's quantum vibrations of the atoms that the zero-point terms cover, with those under 50 cm⁻¹ raised to that. The spread is that of the methods with dispersion. It isn't the whole error, since tunnelling, other paths, anharmonic motion and the other atoms' entropy are left out. None is given where a barrier is too low for the theory, or from a molecule that the method binds by under 3kT. They haven't been checked against measurements, and aren't rates of growth or etching.", "tables": [{"of": "From the surface before the step over the saddle. The products lie above this saddle, so the whole step can be far slower.", "rates": [{"celsius": 100, "log10_per_second": {"r²SCAN+rVV10": 2.3, "CCSD(T) on a cluster": 0.0, "HSE06-D3(BJ)": 0.7, "rev-vdW-DF2": 2.8, "RPBE": 0.9, "ωB97M-V on a cluster": -0.2}, "spread_in_decades": 3.0}, {"celsius": 200, "log10_per_second": {"r²SCAN+rVV10": 4.4, "CCSD(T) on a cluster": 2.6, "HSE06-D3(BJ)": 3.1, "rev-vdW-DF2": 4.8, "RPBE": 3.3, "ωB97M-V on a cluster": 2.4}, "spread_in_decades": 2.4}, {"celsius": 300, "log10_per_second": {"r²SCAN+rVV10": 5.7, "CCSD(T) on a cluster": 4.3, "HSE06-D3(BJ)": 4.7, "rev-vdW-DF2": 6.1, "RPBE": 4.8, "ωB97M-V on a cluster": 4.1}, "spread_in_decades": 2.0}, {"celsius": 400, "log10_per_second": {"r²SCAN+rVV10": 6.7, "CCSD(T) on a cluster": 5.5, "HSE06-D3(BJ)": 5.8, "rev-vdW-DF2": 7.0, "RPBE": 5.9, "ωB97M-V on a cluster": 5.3}, "spread_in_decades": 1.7}]}, {"of": "Backwards from the path's end over the saddle. The molecule can desorb instead, so this doesn't rank gases by how readily they react.", "rates": [{"celsius": 100, "log10_per_second": {"r²SCAN+rVV10": 10.6, "CCSD(T) on a cluster": 8.5, "HSE06-D3(BJ)": 10.1, "rev-vdW-DF2": 11.3, "RPBE": null, "ωB97M-V on a cluster": 8.6}, "spread_in_decades": 2.8}, {"celsius": 200, "log10_per_second": {"r²SCAN+rVV10": 11.1, "CCSD(T) on a cluster": 9.4, "HSE06-D3(BJ)": 10.6, "rev-vdW-DF2": 11.6, "RPBE": null, "ωB97M-V on a cluster": 9.5}, "spread_in_decades": 2.2}, {"celsius": 300, "log10_per_second": {"r²SCAN+rVV10": 11.3, "CCSD(T) on a cluster": 10.0, "HSE06-D3(BJ)": 11.0, "rev-vdW-DF2": 11.8, "RPBE": null, "ωB97M-V on a cluster": 10.0}, "spread_in_decades": 1.8}, {"celsius": 400, "log10_per_second": {"r²SCAN+rVV10": 11.5, "CCSD(T) on a cluster": 10.4, "HSE06-D3(BJ)": 11.2, "rev-vdW-DF2": 11.9, "RPBE": null, "ωB97M-V on a cluster": 10.4}, "spread_in_decades": 1.5}]}]}, "notes": ["HSE06-D3(BJ)'s exact exchange is on VASP's coarser grid (PRECFOCK = Fast). "], "states": {"about": "All of these are r²SCAN+rVV10's, unless a key names another method. An atom's number is its place in the cell, and a bonded neighbour is any atom within about 1.3 times the sum of the covalent radii, which at a saddle can be a mere contact. Energies count from the surface before the step, with any arriving gas far away. An imaginary wavenumber is from DFT's curvature along a direction that the optimiser's model gave, so its size is roughly a lower limit. Stiff vibrations are the harmonic ones above 1300 cm⁻¹, of the atoms around the reacting bonds alone. A slab's gap and edges are those of the whole thin slab at its k-points, surface states and underside included, so they aren't the material's own. Where a molecule has no bound empty level, its LUMO is a state of its box. The dipole is the whole cell's, and is positive where its positive end is on top. Bader's charges are from VASP's smooth valence density, in basins that critic2 found, and in tests lay up to 0.23 e from those of our DFT code (about 6% of Si's, and 10% of H's). ", "in_order": [{"state": "the surface before the step", "is": "a minimum", "energy_eV": 0.0, "lengths_Å": {"H99–O105": 4.96, "B101–O96": 3.38, "O98–H99": 0.98, "H97–O98": 2.81, "B101–O105": 1.37, "O96–H97": 0.98}, "bonded_neighbours_Å": {"O96": "H97 0.98, Si72 1.62", "H97": "O96 0.98", "O98": "H99 0.98, Si74 1.60", "H99": "O98 0.98", "B101": "O100 1.36, O116 1.37, O105 1.37", "O105": "B101 1.37, C103 1.47"}, "bader_charges_e": {"O96": -1.5, "H97": 0.69, "O98": -1.51, "H99": 0.71, "B101": 2.38, "O105": -1.37}, "gap_eV": {"r²SCAN+rVV10": 6.04, "HSE06-D3(BJ)": 7.06}, "band_edges_from_the_vacuum_eV": {"r²SCAN+rVV10": {"highest_filled": -7.53, "lowest_empty": -1.5}, "HSE06-D3(BJ)": {"highest_filled": -8.33, "lowest_empty": -1.28}}, "dipole_e_Å": -0.17}, {"state": "the path's start", "is": "a minimum", "energy_eV": 0.37, "lengths_Å": {"H99–O105": 2.12, "B101–O96": 2.69, "O98–H99": 0.97, "H97–O98": 1.82, "B101–O105": 1.4, "O96–H97": 0.97}}, {"state": "the saddle", "is": "a saddle", "energy_eV": 0.91, "lengths_Å": {"H99–O105": 1.17, "B101–O96": 1.65, "O98–H99": 1.25, "H97–O98": 1.3, "B101–O105": 1.52, "O96–H97": 1.13}, "angles_deg": {"O98–H99–O105": 163, "B101–O105–H99": 109, "O105–B101–O96": 99, "H97–O96–B101": 109}, "imaginary_wavenumber_per_cm": 829, "bonded_neighbours_Å": {"O96": "H97 1.13, Si72 1.64, B101 1.65", "H97": "O96 1.13", "O98": "H99 1.25, Si74 1.61", "H99": "O105 1.17, O98 1.25", "B101": "O116 1.39, O100 1.43, O105 1.52, O96 1.65", "O105": "H99 1.17, C103 1.48, B101 1.52"}, "bader_charges_e": {"O96": -1.54, "H97": 0.68, "O98": -1.47, "H99": 0.66, "B101": 2.41, "O105": -1.31}, "gap_eV": {"r²SCAN+rVV10": 5.16, "HSE06-D3(BJ)": 6.2}, "dipole_e_Å": -0.15}, {"state": "the path's end", "is": "a minimum", "energy_eV": 0.59, "lengths_Å": {"H99–O105": 1.0, "B101–O96": 1.49, "O98–H99": 1.66, "H97–O98": 0.99, "B101–O105": 1.63, "O96–H97": 1.7}, "bonded_neighbours_Å": {"O96": "B101 1.49, Si72 1.62", "H97": "O98 0.99", "O98": "H97 0.99, Si74 1.62", "H99": "O105 1.00", "B101": "O116 1.40, O100 1.44, O96 1.49, O105 1.63", "O105": "H99 1.00, C103 1.49, B101 1.63"}, "bader_charges_e": {"O96": -1.6, "H97": 0.7, "O98": -1.49, "H99": 0.7, "B101": 2.42, "O105": -1.3}, "gap_eV": {"r²SCAN+rVV10": 4.84, "HSE06-D3(BJ)": 5.9}, "dipole_e_Å": -0.13}, {"state": "the surface after the step", "is": "a minimum", "lengths_Å": {"B101–O96": 1.39, "H97–O98": 0.97, "O96–H97": 1.88}, "stiff_vibrations_per_cm": [1420, 3676], "bonded_neighbours_Å": {"O96": "B101 1.39, Si72 1.64", "H97": "O98 0.97", "O98": "H97 0.97, Si74 1.60", "B101": "O116 1.35, O100 1.37, O96 1.39"}, "bader_charges_e": {"O96": -1.61, "H97": 0.69, "O98": -1.49, "B101": 2.38}, "gap_eV": {"r²SCAN+rVV10": 6.21, "HSE06-D3(BJ)": 7.24}, "band_edges_from_the_vacuum_eV": {"r²SCAN+rVV10": {"highest_filled": -7.77, "lowest_empty": -1.56}, "HSE06-D3(BJ)": {"highest_filled": -8.6, "lowest_empty": -1.36}}, "dipole_e_Å": -0.22}, {"state": "the leaving gas", "is": "a molecule of C₃H₈O", "lengths_Å": {"H99–O105": 0.96}, "bonded_neighbours_Å": {"H99": "O105 0.96", "O105": "H99 0.96, C103 1.43"}, "bader_charges_e": {"H99": 0.6, "O105": -1.16}, "homo_lumo_gap_eV": {"r²SCAN+rVV10": 6.26, "HSE06-D3(BJ)": 6.88}}]}, "structures": {"about": "Positions in Å of the reacting groups and the atoms that hold them, with the vacuum along +z. The slab is periodic in its plane, so two bonded atoms may be printed a cell apart. The minima and saddles are r²SCAN+rVV10's.", "the path's start": "Si72 8.23 6.51 14.73; Si74 7.47 1.83 14.84; O96 8.30 5.22 15.68; H97 7.62 4.53 15.73; O98 7.52 2.77 16.16; H99 8.41 2.92 16.51; O100 11.21 5.21 15.83; B101 10.62 4.74 16.98; C102 11.79 2.68 18.96; C103 10.37 2.84 18.48; C104 9.60 1.53 18.50; O105 10.40 3.37 17.10; H106 11.81 2.32 19.99; H107 12.32 3.64 18.94; H108 12.34 1.97 18.34; H109 9.84 3.58 19.09; H110 9.60 1.14 19.52; H111 8.56 1.66 18.20; H112 10.07 0.78 17.85; O116 10.32 5.50 18.06", "the saddle": "Si72 8.30 6.48 14.68; Si74 7.48 1.90 14.83; O96 8.58 5.12 15.56; H97 7.95 4.19 15.66; O98 7.66 2.98 16.01; H99 8.76 3.11 16.57; O100 11.00 5.40 15.92; B101 9.83 5.03 16.64; C102 11.57 3.19 18.53; C103 10.08 3.11 18.32; C104 9.51 1.72 18.51; O105 9.79 3.53 16.93; H106 11.80 2.97 19.58; H107 11.95 4.19 18.30; H108 12.11 2.46 17.92; H109 9.57 3.82 18.97; H110 9.70 1.40 19.54; H111 8.43 1.71 18.35; H112 9.97 0.99 17.84; O116 9.49 5.72 17.80", "the path's end": "Si72 8.33 6.45 14.69; Si74 7.44 1.87 14.83; O96 8.64 5.13 15.57; H97 7.57 3.83 15.84; O98 7.45 2.88 16.09; H99 8.96 3.12 16.73; O100 11.00 5.46 15.94; B101 9.75 5.11 16.57; C102 11.74 3.32 18.42; C103 10.25 3.15 18.32; C104 9.75 1.75 18.58; O105 9.85 3.53 16.93; H106 12.05 3.15 19.45; H107 12.04 4.32 18.13; H108 12.27 2.59 17.80; H109 9.74 3.87 18.97; H110 9.99 1.48 19.61; H111 8.66 1.69 18.47; H112 10.22 1.02 17.91; O116 9.45 5.72 17.79"}, "run_times": ["search for the lowest product with the learned potential PET-MAD and D3(BJ), 2 runs (123 to 135 atoms): 777 to 877 s each on 16 vCPUs (AMD EPYC).", "first guesses at the step's saddles with the learned potential PET-MAD and D3(BJ), 2 runs (123 to 135 atoms): 749 to 830 s each on 16 vCPUs (AMD EPYC).", "relaxations with a learned potential, and not DFT, 2 runs (111 to 123 atoms): 28 to 70 s each on one shared H100.", "checks of the proposed structures with the learned potential PET-MAD and D3(BJ), 3 runs (123 to 135 atoms): 80 to 250 s each on 8 vCPUs (AMD EPYC).", "search for the step's paths with the learned potential PET-MAD and D3(BJ) (123 atoms): 4,802 s on 16 vCPUs (AMD EPYC).", "searches for saddles and their ends with a learned potential, and not DFT, 3 runs (123 atoms): 20 to 227 s each on one shared H100.", "single points of a molecule or a capped cluster in HSE06-D3(BJ), ωB97M-V, r²SCAN+rVV10, in a triple-zeta basis, in PySCF, 3 runs (28 atoms): 168 to 176 s each on 16 vCPUs (AMD EPYC, Intel Xeon).", "CCSD(T) of a molecule or a capped cluster in a triple-zeta basis, with MP2 in a quadruple-zeta one, in PySCF, in which at least one calculation stopped for want of memory, 3 runs (28 atoms): 73 to 92 s each on 16 vCPUs (AMD EPYC, Intel Xeon).", "CCSD(T) of a molecule or a capped cluster in a triple-zeta basis, with MP2 in a quadruple-zeta one, in PySCF, 3 runs (28 atoms): 1,451 to 1,685 s each on 32 vCPUs (AMD EPYC, Intel Xeon).", "single points of a molecule or a capped cluster in HSE06-D3(BJ), ωB97M-V, r²SCAN+rVV10, in a triple-zeta basis, in PySCF, 2 runs (12 to 16 atoms): 51 to 79 s each on 8 vCPUs (AMD EPYC).", "CCSD(T) of a molecule or a capped cluster in a triple-zeta basis, with MP2 in a quadruple-zeta one, in PySCF (16 atoms): 183 s on 16 vCPUs (AMD EPYC).", "CCSD(T) of a molecule or a capped cluster in a triple-zeta basis, with MP2 in a quadruple-zeta one, in PySCF (12 atoms): 38 s on 8 vCPUs (AMD EPYC)."]}